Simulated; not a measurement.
{"formula": "TbAu2Al2", "space_group": "P4/nmm", "property": "Mössbauer parameters", "of": {"nucleus": "197Au"}, "method": {"name": "r²SCAN", "program": "our DFT code", "known_error": "Those of linear gold(I) were 11 to 38% too small, and those of square-planar gold(III) up to 1.9 mm/s off, most of all where the measured one is near zero."}, "notes": ["Spin–orbit coupling is left out, which can move the gradients at and beside Au. In our tests it moved some heavy elements' by next to nothing, and Bi's in Bi₂Se₃ by over half.", "The line was fitted to shifts from −1.47 to +2.45 mm/s, so one outside that range may be further off.", "The remaining notes are on the crystal's structure and ground state.", "Tb is calculated as trivalent, with its 4f electrons held in the core, so their moment and levels are left out. Its PAW file is pslibrary's, regenerated with an added f projector that was set by agreement with VASP.", "The ground state's values with spin–orbit coupling are our DFT code's without it, plus the changes that VASP finds in r²SCAN, since our DFT code can't add it with our PAW files that hold 4f electrons in the core."], "structure": {"origin_choice": 2, "cell": {"a": 4.314, "c": 10.464}, "sites": [["Tb", "2c", 0.25, 0.25, 0.249], ["Au", "2a", 0.75, 0.25, 0], ["Au", "2c", 0.25, 0.25, 0.6333], ["Al", "2b", 0.75, 0.25, 0.5], ["Al", "2c", 0.25, 0.25, 0.868]], "relaxed_in": "r²SCAN", "starting_structure": "a calculated one from the Materials Project"}, "values": {"sites": {"Au1": {"isomer_shift_mm_per_s": null, "quadrupole_splitting_mm_per_s": -1.21, "Vzz_1e21_V_per_m2": -11.4, "asymmetry": 0, "Vzz_axis": "along c"}, "Au2": {"isomer_shift_mm_per_s": null, "quadrupole_splitting_mm_per_s": 0.82, "Vzz_1e21_V_per_m2": 7.68, "asymmetry": 0, "Vzz_axis": "along c (towards a neighbouring Al)"}}}, "ground_state": {"method": "r²SCAN", "program": "our DFT code", "energy_above_hull_meV_per_atom": 0, "magnetic_order_without_4f_moments": "none"}, "notes_on_the_results": {"notes": ["The parameters are for atoms at rest. Velocities are for the γ ray of 77.3 keV. The splitting has the sign of eQVzz, for the ground level's tabulated quadrupole moment Q of +547 mb (Stone, IAEA, INDC(NDS)-0833, 2021). A site's number counts its element's sites in the structure's order.", "At Au1 the isomer shift comes out as +3.98 mm/s.", "At Au2 the isomer shift comes out as +5.55 mm/s.", "By Löwdin's projections in our DFT code, Au1's d orbitals hold 9.59 electrons, and dxy + dx²−y² − (dxz + dyz)/2 − dz² is +0.02, with z along the axis of Vzz; Au2's d orbitals hold 9.53 electrons, and dxy + dx²−y² − (dxz + dyz)/2 − dz² is 0.00, with z along the axis of Vzz. These counts move charge from anions to cations, so they compare only between sites with like neighbours, and to about 0.03 electron. A positive imbalance makes Vzz more positive, but uneven p orbitals, which aren't counted, often outweigh it.", "The isomer shift is against a source in Pt, from the density at the nucleus by a straight line that is fitted to the measured shifts of 12 sites. It misses those by nearly a fifth of their range, so the shift isn't given as a value. Any hyperfine field from the 4f moments of Tb is left out."]}, "run_times": {"this_property": ["Our DFT code, r²SCAN single point with electric field gradients (10 atoms, 2,000 k-points): 2.0 min on 4 vCPUs (Intel Xeon).", "Our DFT code, r²SCAN single point with electric field gradients on a coarser k-mesh as a check (10 atoms, 968 k-points): 21 s on 4 vCPUs (Intel Xeon).", "Our DFT code, r²SCAN single point (10 atoms, 432 k-points): 17 s on 4 vCPUs (AMD EPYC).", "Together these used 11 vCPU-minutes."]}}